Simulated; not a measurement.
{"formula": "CrH2F2", "space_group": "C2/m", "property": "refractive index and optical absorption", "method": {"name": "r²SCAN+U+rVV10 by independent particles, moved to HSE06's gap, without excitons, local fields, phonons or spin–orbit coupling", "program": "dft", "known_error": "We have no test on magnets, and in our tests on 54 other crystals with direct gaps over 1.2 eV, it missed the refractive index measured below the gap by 3% on average."}, "notes": ["In a magnet one shift for all transitions is crude, and those within an ion's own shell, which colour many such crystals, are missing. Its magnetic order, with its orbitals, has less symmetry than the given structure, and so adds to any difference between polarisations. Domains, or warmth, would average that part out. Local fields would lower the index and the absorption most for light polarised perpendicular to its chains.", "The onsets share the error of HSE06's gap. In our tests on 44 magnetic insulators of 3d metals, HSE06 missed the measured gap, mostly an edge of absorption, by 0.7 eV on average, and was usually too wide.", "The remaining notes are on the crystal's structure and ground state.", "In our tests on five chlorides and bromides, the gap in r²SCAN with a U was up to 1.5 eV too narrow. We have tested no fluoride, whose gap may be several eV too narrow.", "r²SCAN+U+rVV10 can choose the wrong magnetic order, or give one to a crystal that really has none."], "caution": "Some of these results are doubtful; see the notes after them.", "values": {"refractive_index_at_long_wavelengths": 1.44, "electronic_permittivity": 2.09, "refractive_index_at_589_nm": 1.45, "refractive_index_at_589_nm_by_polarisation": {"along c": 1.43, "along b": 1.46, "perpendicular to the bc plane": 1.47}, "birefringence_at_long_wavelengths": 0.046, "birefringence_at_589_nm": 0.047, "abbe_number": 63, "onset_of_direct_absorption_at_1_per_μm_eV": 4.74, "onset_above_band_gap_eV": 0.0, "onset_of_direct_absorption_at_10_per_μm_eV": 6.83, "direct_absorption_at_589_nm_per_μm": 0, "efficiency_of_an_ideal_solar_cell_0.5_μm_thick_by_direct_absorption_percent": 0.0}, "structure": {"cell": {"a": 6.566, "b": 3.036, "c": 6.07, "beta": 99.43}, "sites": [["Cr", "2a", 0, 0, 0], ["H", "4i", 0.0574, 0, 0.5149], ["F", "4i", 0.3366, 0, 0.8499]], "relaxed_in": "r²SCAN+U+rVV10 (U = 1 eV on Cr)", "starting_structure": "a calculated one from the Alexandria database"}, "ground_state": {"method": "r²SCAN+U+rVV10", "program": "dft", "energy_above_hull_meV_per_atom": 78, "magnetic_order": "antiferromagnetic"}, "notes_on_the_results": {"notes": ["Every transition is moved up by 1.95 eV, which makes the least direct gap 4.74 eV, as in HSE06. That is also its band gap, to within 0.02 eV.", "The transition across r²SCAN+U+rVV10's least direct gap is weak: its Kane energy 2|p|²/m is 0.03 eV, as a mean over polarisations. No transition at that point up to 3.0 eV higher has a mean Kane energy of 1 eV.", "Some polarisation reaches 1 per μm at 4.74 eV, but from 5.17 to 5.48 eV none does, and only at 6.53 eV do they all. The first polarisation lies at 7° from a and the last along b, 90° apart. In between, the strongest absorption falls back to 0.00 per μm, at 5.29 eV.", "Up to 12 eV, the mean ε₂, smoothed by 0.1 eV, has peaks of 0.33 at 6.8 eV, 0.52 at 7.8 eV and 1.5 at 10.2 eV.", "A weaker band lies below the main absorption, and the onset at 1 per μm may be either's.", "The remaining notes are on the crystal's structure and ground state.", "The lowest calculated mixture of competing phases rests on the fitted energy of Cr, with which that metal's compounds are usually off by 0.1 eV for each of its atoms, and seldom by over 0.3. Alloys and other metal-rich compounds of Cr are left out in r²SCAN+U+rVV10, and one of them might lower the mixture."]}, "run_times": {"this_property": ["HSE06 single point with band energies (20 atoms, 36 k-points, bands at 4 k-points, spin-polarised): 41 s on 16 vCPUs (Intel Xeon).", "r²SCAN+U+rVV10 single point with independent-particle optics (20 atoms, 192 k-points, 48-point k-mesh for the optics, 135 bands, k·p interpolation between the k-points, spin-polarised): 34 s on 16 vCPUs (AMD EPYC).", "r²SCAN+U+rVV10 single point with independent-particle optics (20 atoms, 192 k-points, 1 k-point for the optics, 51 empty bands, spin-polarised): 18 s on 16 vCPUs (AMD EPYC).", "Together these used 25 vCPU-minutes."]}}